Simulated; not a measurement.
{"formula": "IrN2", "space_group": "P2_1/c", "property": "relaxed structure and formation energy", "method": {"name": "r²SCAN", "program": "dft", "known_error": "On compounds other than oxides and halides in our tests, it missed measured formation enthalpies by 0.06 eV per atom and volumes by 1.6% on average. Its competing phases and elements may have used any of our builds. Put on one zero, their energies agreed within 0.13 meV per atom in nine of ten, but about one magnetic run in fifty ended in another state."}, "notes": ["A learned potential took the relaxation's first steps, and DFT finished it. No distortion of lower symmetry was looked for, except any that an order of spins or orbitals brings, so the crystal may be unstable against one.", "The values with spin–orbit coupling rest on a further run, with no atom moved. All the others leave it out.", "The hull is built from a list of measured and predicted phases of these elements, in the same method. Most of those were relaxed by a learned potential and then loosely by DFT, which in a few left the potential's cell as it was.", "In our tests the cohesive energies of 22 transition metals missed by 0.4 eV per atom on average, and a compound carries its elements' errors in proportion.", "A label such as N1 counts that element's sites, in the structure's order.", "The formation energy is relative to fcc Ir and N₂ molecules.", "The relaxed crystal is itself among the listed phases, one from the Materials Project."], "caution": "Some of these results are doubtful; see the notes after them.", "values": {"formation_energy_eV_per_atom": 0.312, "energy_above_hull_meV_per_atom": 323, "cohesive_energy_eV_per_atom": 5.26, "band_gap_eV": 0.5, "gap_is_direct": false, "least_direct_gap_eV": 1.05, "density_g_per_cm3": 13.31, "volume_Å3_per_atom": 9.16, "magnetic_order": "none", "formation_energy_with_spin_orbit_eV_per_atom": 0.313, "band_gap_with_spin_orbit_eV": 0.46, "least_direct_gap_with_spin_orbit_eV": 1.03, "dimensions_of_bonding": 3, "is_polar": false, "nearest_neighbours_Å": {"N–N": 1.43, "Ir–N": 2.03}, "neighbours": {"Ir": "6 N at 2.03 to 2.12 Å and 1 Ir at 2.59 Å [IrN₆ octahedron, angles 83 to 102°]", "N1": "1 N at 1.43 Å and 3 Ir (1 at 2.03 and 2 at 2.05 Å)", "N2": "1 N at 1.43 Å and 3 Ir (1 at 2.08, 1 at 2.09 and 1 at 2.12 Å)"}, "lowest_mixture_of_other_formulas": [{"formula": "N2", "space_group": "Pa-3", "share_of_atoms": 0.667, "formation_energy_eV_per_atom": -0.016, "structure_is_from": "the Materials Project"}, {"formula": "Ir", "share_of_atoms": 0.333}], "energy_above_that_mixture_meV_per_atom": 323}, "structure": {"cell": {"a": 4.837, "b": 4.899, "c": 4.877, "beta": 108.02}, "sites": [["Ir", "4e", 0.2327, 0.0004, 0.2203], ["N", "4e", 0.185, 0.0977, 0.7999], ["N", "4e", 0.3249, 0.5869, 0.1585]], "relaxed_in": "r²SCAN", "before_relaxation": {"source": "a calculated one from the Open Quantum Materials Database", "space_group": "P2_1/c", "cell": {"a": 4.851, "b": 4.903, "c": 4.891, "beta": 108.26}, "sites": [["Ir", "4e", 0.2336, 0, 0.2207], ["N", "4e", 0.1858, 0.0977, 0.7991], ["N", "4e", 0.3243, 0.5869, 0.159]]}}, "notes_on_the_results": {"notes": ["With a gap as narrow as this crystal's, r²SCAN can put the wrong valley lowest, as it does in Ge.", "Through its 6 N, Ir shares edges with 2 Ir, and corners with 8 Ir (Ir–N–Ir 111 to 116°).", "Learned potentials relaxed some other structures of this formula and put them higher, and DFT didn't calculate them, so one may still be lower. The nearest is in space group Pnnm, and is estimated to lie about 50 meV per atom higher.", "No moments survive from a start with parallel spins.", "The band gap is indirect, from the zone-boundary point k = (0, 0.5, 0.5) to a point near k = (0.07, 0.04, −0.27). The least direct gap lies at a point near k = (0.12, 0.42, −0.34). Here k is in the reciprocal axes of the conventional cell.", "At its size, the gap in r²SCAN is typically 20 to 40% too narrow, by our tests, and can be under half the real one."]}, "run_times": {"relaxation_and_ground_state": ["r²SCAN single point, 3 runs (12 atoms): from 5 s (5×5×5 k-mesh) to 24 s (90 k-points, spin-polarised) on 4 vCPUs, summing to 52 s.", "r²SCAN single point (12 atoms, 384 k-points): 4 s on 16 vCPUs (AMD EPYC).", "r²SCAN relaxation (12 atoms, 150 k-points, 7 steps): 5 s on 16 vCPUs (AMD EPYC).", "r²SCAN single point with band energies (12 atoms, 192 k-points, bands at 327 k-points): 31 s on 16 vCPUs (Intel Xeon).", "r²SCAN single point with band energies, 2 runs (12 atoms, 192 k-points): 3 s (bands at 10 k-points) and 3 s (bands at 30 k-points) on one H100 GPU.", "r²SCAN+SOC single point with band energies (12 atoms, 5×5×5 k-mesh, bands at 14 k-points): 6 s on 16 vCPUs (AMD EPYC).", "Together these used 16 vCPU-minutes and 5 s of an H100."]}}